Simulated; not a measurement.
{"formula": "Sc5CoBi2", "space_group": "Pbam", "property": "electric field gradients and quadrupole couplings", "method": {"name": "r²SCAN", "program": "dft", "known_error": "In our tests on 74 crystals, none a known magnet or with a U, 83 quadrupole couplings lay typically 10% from the measured ones, but small ones can be far off, and in four salts with nearly degenerate d orbitals Fe's Mössbauer splittings were mostly 1.6 to 3 times too large."}, "notes": ["The gradients are for atoms at rest. Vzz is the tensor's principal value of largest size. A coupling is the size of eQVzz/h, for the isotope's tabulated quadrupole moment Q (Stone, IAEA, INDC(NDS)-0833, 2021, and for Bi arXiv:2503.19488). A site's number counts its element's sites in the structure's order. The gradients are calculated with harder PAW data than usual, which can change the gradients at elements other than Bi by about a tenth.", "Spin–orbit coupling is left out, which can move the gradients at and beside Bi. In our tests it moved some heavy elements' by next to nothing, and Bi's in Bi₂Se₃ by over half.", "The gradients are those of the magnetic state, whose order, uneven filling of the orbitals or slight distortion can give a site a gradient or an asymmetry that the structure's symmetry forbids. Where it makes a site's atoms differ, the largest is given. An NQR line leaves out the hyperfine field of that order, which would split it.", "The remaining notes are on the crystal's structure and ground state.", "r²SCAN puts the magnetic metals Cr, Fe and Co too low in energy beside many of their compounds, so one that has been made can seem unstable, most of all where that element is among its competing phases."], "caution": "Some of these results are doubtful; see the notes after them.", "structure": {"cell": {"a": 7.446, "b": 11.555, "c": 4.264}, "sites": [["Sc", "2a", 0, 0, 0], ["Sc", "4g", 0.1303, 0.3167, 0], ["Sc", "4h", 0.1767, 0.5582, 0.5], ["Co", "2c", 0, 0.5, 0], ["Bi", "4h", 0.0669, 0.825, 0.5]], "relaxed_in": "r²SCAN", "starting_structure": "a calculated one from the Alexandria database"}, "values": {"sites": {"Sc1": {"Vzz_1e21_V_per_m2": 0.99, "asymmetry": 1.0, "isotope": "45Sc", "quadrupole_coupling_size_MHz": 5.26, "highest_NQR_line_MHz": 1.01}, "Sc2": {"Vzz_1e21_V_per_m2": -1.79, "asymmetry": 0.26, "isotope": "45Sc", "quadrupole_coupling_size_MHz": 9.53, "highest_NQR_line_MHz": 2.03}, "Sc3": {"Vzz_1e21_V_per_m2": 3.16, "asymmetry": 0.8, "isotope": "45Sc", "quadrupole_coupling_size_MHz": 16.8, "highest_NQR_line_MHz": 3.36}, "Co": {"Vzz_1e21_V_per_m2": 9.16, "asymmetry": 0.65, "isotope": "59Co", "quadrupole_coupling_size_MHz": 93.0, "highest_NQR_line_MHz": 19.1}, "Bi": {"Vzz_1e21_V_per_m2": 11.0, "asymmetry": 0.46, "Vzz_axis": "at 81° to its shortest bond (to Sc)", "isotope": "209Bi", "quadrupole_coupling_size_MHz": 113, "highest_NQR_line_MHz": 18.5}}}, "ground_state": {"method": "r²SCAN", "program": "dft", "energy_above_hull_meV_per_atom": 30, "magnetic_order": "ferromagnetic", "kind_of_order_is_decided_in_this_method": false}, "notes_on_the_results": {"notes": ["By Löwdin's projections, Bi's p orbital along the axis of Vzz holds 1.35 electrons, and the two across it 1.39 each on average. These counts move charge from anions to cations, so they compare only between sites with like neighbours, and to about 0.03 electron. In our tests an imbalance of under 0.2 electron followed the gradient poorly.", "At Sc1, Sc2, Sc3 and Co, a coarser mesh of k-points may change the gradient by up to a quarter, or by 0.04 × 10²¹ V/m² where it is small.", "Where the asymmetry is near 1, Vzz's sign and axis say little.", "The remaining notes are on the crystal's structure and ground state.", "DFT often gives a metal weak moments that the real one lacks, so this one's may not be real."]}, "run_times": {"this_property": ["r²SCAN single point with electric field gradients, 2 runs (16 atoms, spin-polarised, 800 eV cutoff): 3.4 min (240 k-points) and 6.6 min (528 k-points) on 16 vCPUs (AMD EPYC).", "r²SCAN single point (16 atoms, 240 k-points, spin-polarised): 2.0 min on 16 vCPUs (AMD EPYC).", "Together these used 3.2 vCPU-hours."]}}